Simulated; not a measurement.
{"formula": "Sc2Pd8Si", "space_group": "Immm", "property": "relaxed structure and formation energy", "method": {"name": "r²SCAN", "program": "our DFT code", "known_error": "On alloys and other crystals with few anions or none in our tests, it missed measured formation enthalpies by 0.05 eV per atom and volumes by 1.5% on average. Its competing phases and elements may have used any of our builds. Put on one zero, their energies agreed within 0.13 meV per atom in nine of ten, but about one magnetic run in fifty ended in another state."}, "notes": ["A learned potential took the relaxation's first steps, and DFT finished it. No distortion of lower symmetry was looked for, except any that an order of spins or orbitals brings, so the crystal may be unstable against one.", "The hull is built from a list of measured and predicted phases of these elements, in the same method. Most of those were relaxed by a learned potential and then loosely by DFT, which in a few left the potential's cell as it was.", "In our tests the cohesive energies of 22 transition metals missed by 0.4 eV per atom on average, and a compound carries its elements' errors in proportion.", "The states at the Fermi level are averaged over about 0.1 eV.", "A label such as Pd1 counts that element's sites, in the structure's order.", "The formation energy is relative to hcp Sc (ferromagnetic in r²SCAN, unlike the real metal; the moments lower that metal by about 40 meV per Sc atom), fcc Pd (ferromagnetic in r²SCAN, unlike the real metal; the moments lower that metal by about 10 meV per Pd atom) and diamond Si.", "Our list of phases has no other structure of this formula, so none was compared."], "structure": {"cell": {"a": 4.461, "b": 5.696, "c": 13.652}, "sites": [["Sc", "4i", 0, 0, 0.1888], ["Pd", "4g", 0, 0.2524, 0], ["Pd", "4j", 0.5, 0, 0.3135], ["Pd", "8l", 0, 0.257, 0.3675], ["Si", "2c", 0.5, 0.5, 0]], "relaxed_in": "r²SCAN", "before_relaxation": {"source": "a calculated one from the Alexandria database", "space_group": "Immm", "cell": {"a": 4.508, "b": 5.752, "c": 13.726}, "sites": [["Sc", "4i", 0, 0, 0.1892], ["Pd", "4g", 0, 0.252, 0], ["Pd", "4j", 0.5, 0, 0.3142], ["Pd", "8l", 0, 0.2576, 0.3675], ["Si", "2c", 0.5, 0.5, 0]]}}, "values": {"formation_energy_eV_per_atom": -0.745, "energy_above_hull_meV_per_atom": 107, "cohesive_energy_eV_per_atom": 4.88, "band_gap_eV": 0.0, "states_at_fermi_level_per_eV_per_atom": 0.27, "unenhanced_sommerfeld_coefficient_mJ_per_K2_per_mol_of_atoms": 0.65, "density_g_per_cm3": 9.28, "volume_Å3_per_atom": 15.77, "magnetic_order": "none", "dimensions_of_bonding": 3, "is_polar": false, "nearest_neighbours_Å": {"Pd–Si": 2.33, "Sc–Pd": 2.74, "Pd–Pd": 2.77}, "neighbours": {"Sc": "12 Pd at 2.74 to 2.95 Å [anticuboctahedron]", "Pd1": "2 Si at 2.64 Å, 8 Pd at 2.82 to 2.91 Å and 2 Sc at 2.95 Å", "Pd2": "8 Pd (4 at 2.77, 2 at 2.83 and 2 at 2.91 Å) and 4 Sc (2 at 2.81 and 2 at 2.85 Å) [anticuboctahedron]", "Pd3": "1 Si at 2.33 Å, 3 Sc (2 at 2.74 and 1 at 2.85 Å) and 7 Pd at 2.77 to 2.93 Å", "Si": "8 Pd (4 at 2.33 and 4 at 2.64 Å) [cube]"}, "shortest_distances_of_other_pairs_Å": {"Sc–Sc": 3.98}, "lowest_mixture_of_other_formulas": [{"formula": "ScPd5Si", "space_group": "P4/mmm", "share_of_atoms": 0.636, "formation_energy_eV_per_atom": -0.844, "structure_is_from": "Alexandria"}, {"formula": "ScPd3", "space_group": "Pm-3m", "share_of_atoms": 0.364, "formation_energy_eV_per_atom": -0.867, "structure_is_from": "the Materials Project"}], "energy_above_that_mixture_meV_per_atom": 107}, "repeats": [{"of": "relaxation and ground state", "report": ["VASP relaxed Sc₂Pd₈Si again in r²SCAN, from our DFT code's structure but with its own starting spins, with VASP's own PAW files and energies of the elements. Our DFT code's values are in brackets.", "It has space group Immm, with a = 4.469 Å (4.461 Å), b = 5.694 Å (5.696 Å), c = 13.646 Å (13.652 Å), and no atom shifted by more than 0.003 Å within the cell.", "Formation energy: −0.746 eV per atom (−0.745).", "Volume: 15.78 Å³ per atom (15.77).", "Gap: 0.00 eV (0.00)."], "run_times": {"this_calculation": ["The learned potential PET-OMat, finite-difference Hessian to precondition DFT's relaxation, 2 runs (11 atoms): 15 to 17 s each on 4 vCPUs (Intel Xeon)."]}}], "notes_on_the_results": {"notes": ["No lower state came from starting with parallel or opposed spins."]}, "run_times": {"relaxation_and_ground_state": ["The learned potential PET-MAD, first guess at the structure, which DFT may not use (11 atoms): 10 s on 4 vCPUs (Intel Xeon).", "Our DFT code, r²SCAN single point, 9 runs (11 atoms): from 9 s (240 k-points, light settings) to 36 s (540 k-points) on 4 vCPUs (Intel Xeon), summing to 3.0 min.", "Our DFT code, r²SCAN single point, 4 runs (22 atoms, spin-polarised, light settings): from 13 s (100 k-points) to 51 s (120 k-points) on 16 vCPUs (Intel Xeon), summing to 2.0 min.", "Our DFT code, r²SCAN relaxation (11 atoms, 240 k-points, 7 steps): 15 s on 16 vCPUs (Intel Xeon).", "Our DFT code, r²SCAN single point with band energies (11 atoms, 240 k-points, bands at 220 k-points): 14 s on 16 vCPUs (Intel Xeon).", "Together these used 52 vCPU-minutes."]}}